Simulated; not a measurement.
{"film": "amorphous In–Ga oxide (In:Ga = 1:2)", "defect": "an oxygen vacancy", "method": "Plane-wave PAW DFT in VASP 6.6.1, with the potentials In_d, Ga_d_GW, Zn, O and H, at 450 eV, in a periodic amorphous cell of about 72 metal atoms, made self-consistent at the one k-point (¼, ¼, ¼). Each run begins with a rough one in PBEsol, which in a charged cell gives a BRMIX warning, as it starts from neutral atoms. Every run is a single point at a structure that r²SCAN relaxed in our DFT code, in a cell that a learned potential had quenched. A defect's structure is a minimum from a search about one site. It needn't be the lowest there, nor its charge the stable one. The cell has one defect for about 100 O, and a uniform background cancels any charge. Its O are matched to the perfect film's by the least movement, which also names any vacant site, and a distance from the defect is from the nearest of that site and its H. The O K edge is the absorption of X-rays by one O's 1s electron, in the dipole approximation, as the mean of three polarisations. The cell is made self-consistent, without spin, with a whole 1s electron or half of one taken from that O and from the cell, in the meta-GGA r²SCAN or LAK. With that density held, the empty levels are found at four special k-points. A line's energy is its level, plus the cost in total energy of the whole hole in the same functional, plus one constant for each method, which puts crystalline ZnO's highest peak at 537.6 eV, the median of seven published spectra, which span 1.1 eV. Lines are Gaussians, 1 eV wide at half height, and there are no vibrations or excitations of a second electron. Everything is for 528 to 548 eV. The edge is where the cross-section first reaches 0.25 Mb, the mean energy is weighted by it, and a peak is a maximum that stands out by 3% of the highest. An initial-state shift is the depth of r²SCAN's 1s level with no hole, less the mean in the perfect cell. For that, the levels of the half of the atoms that lie furthest from the defect are aligned with the perfect cell's. The O is the hydroxyl's, or at a vacancy the one within 4 Å whose level the vacancy changes most, up or down. It's compared with the O at the same site of the perfect film. A film's spectrum would be the mean over all its O. The initial-state shifts aren't corrected for the charged defect's periodic images or background. In, Ga and Zn count as bonded to O within 2.65, 2.35 and 2.5 Å, and to H within 2.45, 2.2 and 2.25, and H to O within 1.3.", "film's_making": "The film is modelled by 8 cubic, periodic and stoichiometric cells of 180 atoms, with no surface and no hydrogen of their own. A learned potential cooled each from a melt, at 10 K/ps from 1,900 to 700 K, at no pressure. r²SCAN relaxed the cells to zero pressure, though a cube keeps a shear stress of about 1 GPa, and aged them: it put a vacancy (neutral, and +2) or a proton at each O, or a hydride beside each metal atom, relaxed, undid that and relaxed again, and kept any form that was over 0.04 eV lower with no O–O or metal–metal bond. A wider search can still find lower ones. A sputtered or ALD film isn't made so, and its structure may differ.", "known_errors": "At three sites in r²SCAN with a whole hole, a 3×3×3 mesh in place of the four k-points changed the cross-section by 1% on average, and moved the edge and peaks by at most 0.1 eV, though a faint peak can come or go. No larger cell was tried, and no second code has repeated a spectrum.", "lab_check": "Six measured peaks of crystalline β-Ga₂O₃, In₂O₃ and Mg(OH)₂ were compared with our nearest ones. On the scale that we had fixed beforehand, from the highest peaks of ZnO and MgO, r²SCAN's with a whole hole were 1.0 eV off on average, or 30% of the peaks' spacing, which misses our bar of 15%. That matched different peaks of MgO, so after seeing the spectra we set the scale here on ZnO alone. On it the miss is 0.5 eV (15%) with a whole hole in either functional, which is no fresh test. Half a hole does as well on the oxides, but gives no separate first peak in the hydroxide. The heights weren't checked, and we found no measured spectrum of a film like these or of a defect.", "series": "O K edges: oxygen vacancies in amorphous In–Ga oxide (In:Ga = 1:2)", "cell": {"name": "cell 3, site 121, from a later search", "atoms_with_no_defect": "In24 Ga48 O108", "side_Å": 12.97, "film's_density_g/cm³": 5.82}, "charge": "+2", "metals_about_the_vacant_site_in_the_perfect_film": "In2Ga2", "atoms_within_4_Å_of_the_defect_or_described_below,_by_their_numbers_in_this_cell,_xyz_in_Å": "the vacant site: 0.00 0.00 0.00; O 124: 1.53 -0.73 -0.87; In 5: 0.82 -1.57 0.90; Ga 34: -1.59 0.91 1.31; O 76: -1.02 -0.80 1.85; Ga 60: 1.29 0.91 -1.82; O 81: -0.03 1.74 1.67; In 17: -1.55 -1.20 -1.47; O 174: -2.45 0.45 -0.32; O 161: -0.23 0.05 -2.58; O 88: -0.59 -2.72 -0.26; O 144: 0.38 2.48 -1.30; O 82: 3.06 1.25 -0.73; O 100: 2.65 0.40 2.07; In 18: 0.26 3.43 0.51; Ga 66: -0.39 -0.76 3.61; O 111: 1.09 -2.05 2.92; O 73: 2.14 -3.07 0.21; In 11: 3.66 -0.84 -0.99; O 134: -3.22 -2.16 -0.07; In 2: 1.58 1.93 3.06", "O": "atom 76", "is": "the most changed O within 4 Å", "neighbours_(and_how_many_O_each_metal_has)": "Ga at 1.88 Å (4 O), Ga at 1.88 Å (5 O), In at 2.20 Å (5 O)", "from_the_defect_Å": 2.26, "in_the_perfect_film": "Ga at 1.85 Å (5 O), Ga at 1.89 Å (5 O), In at 2.28 Å (5 O)", "moved_from_there_Å": 0.37, "initial-state_shift_in_r²SCAN_eV": 0.24, "of_which_the_change_from_the_perfect_film_eV": 0.46, "absorption_in_the_perfect_film": {"cross-section_in_Mb_at_every_0.5_eV_from_528_eV": {"r²SCAN, whole hole": "0.00 0.00 0.00 0.00 0.00 0.01 0.03 0.07 0.16 0.28 0.45 0.75 1.02 0.94 0.84 1.06 1.39 1.21 0.76 0.65 0.70 0.74 0.66 0.51 0.38 0.35 0.37 0.38 0.38 0.38 0.38 0.38 0.42 0.47 0.46 0.44 0.45 0.43 0.39 0.37 0.35", "r²SCAN, half a hole": "0.00 0.00 0.00 0.00 0.00 0.02 0.05 0.11 0.17 0.24 0.40 0.59 0.72 0.87 0.98 1.17 1.40 1.20 0.97 0.97 1.06 1.05 0.89 0.64 0.52 0.51 0.50 0.48 0.46 0.45 0.45 0.47 0.54 0.55 0.52 0.52 0.52 0.49 0.46 0.43 0.39", "LAK, whole hole": "0.00 0.00 0.00 0.00 0.00 0.01 0.03 0.07 0.15 0.27 0.43 0.73 0.97 0.89 0.82 1.08 1.39 1.16 0.72 0.62 0.68 0.71 0.64 0.51 0.38 0.33 0.36 0.37 0.37 0.37 0.37 0.38 0.41 0.46 0.46 0.45 0.46 0.44 0.40 0.37 0.35"}, "peaks_in_eV_(and_Mb)": {"r²SCAN, whole hole": "534.1 (1.03), 536.1 (1.41), 538.4 (0.74), 544.7 (0.47)", "r²SCAN, half a hole": "536.0 (1.40), 538.2 (1.08), 544.3 (0.56)", "LAK, whole hole": "534.1 (0.98), 536.0 (1.40), 538.4 (0.71), 544.7 (0.47)"}, "edge_eV": {"r²SCAN, whole hole": 532.37, "r²SCAN, half a hole": 532.54, "LAK, whole hole": 532.41}, "mean_energy_eV": {"r²SCAN, whole hole": 538.77, "r²SCAN, half a hole": 539.09, "LAK, whole hole": 538.81}}, "absorption_with_the_defect": {"cross-section_in_Mb_at_every_0.5_eV_from_528_eV": {"r²SCAN, whole hole": "0.00 0.00 0.00 0.00 0.00 0.00 0.03 0.08 0.20 0.38 0.60 0.84 1.05 1.03 0.91 0.94 0.99 0.83 0.69 0.58 0.57 0.66 0.70 0.65 0.52 0.42 0.39 0.40 0.42 0.41 0.41 0.40 0.42 0.49 0.53 0.51 0.52 0.52 0.46 0.44 0.41", "r²SCAN, half a hole": "0.00 0.00 0.00 0.00 0.00 0.02 0.05 0.13 0.25 0.39 0.56 0.72 0.80 0.88 1.08 1.23 1.13 0.89 0.75 0.71 0.78 0.89 0.95 0.85 0.66 0.53 0.51 0.52 0.50 0.49 0.46 0.45 0.52 0.60 0.61 0.61 0.60 0.57 0.55 0.53 0.47", "LAK, whole hole": "0.00 0.00 0.00 0.00 0.00 0.00 0.03 0.08 0.21 0.40 0.61 0.85 1.03 0.96 0.85 0.91 0.96 0.79 0.66 0.56 0.55 0.63 0.68 0.63 0.51 0.42 0.38 0.38 0.40 0.41 0.40 0.39 0.41 0.47 0.53 0.51 0.53 0.53 0.47 0.43 0.40"}, "peaks_in_eV_(and_Mb)": {"r²SCAN, whole hole": "534.2 (1.08), 535.9 (1.00), 538.9 (0.70), 544.9 (0.53)", "r²SCAN, half a hole": "535.6 (1.23), 539.0 (0.95), 544.8 (0.61)", "LAK, whole hole": "534.1 (1.04), 535.8 (0.97), 539.0 (0.68), 546.2 (0.55)"}, "edge_eV": {"r²SCAN, whole hole": 532.16, "r²SCAN, half a hole": 532.0, "LAK, whole hole": 532.12}, "mean_energy_eV": {"r²SCAN, whole hole": 538.99, "r²SCAN, half a hole": 539.25, "LAK, whole hole": 539.01}}, "change_from_the_perfect_film_eV": {"edge": {"r²SCAN, whole hole": -0.22, "r²SCAN, half a hole": -0.54, "LAK, whole hole": -0.29}, "mean energy": {"r²SCAN, whole hole": 0.22, "r²SCAN, half a hole": 0.16, "LAK, whole hole": 0.2}}, "run_times": ["r²SCAN ground state, with core levels and field gradients, in VASP, 2 runs (179 to 180 atoms): 336 to 1,068 s each on 16 vCPUs (AMD EPYC, Intel Xeon).", "r²SCAN single point with a core hole, and its absorption at that density, in VASP, 2 runs (179 to 180 atoms): 2,736 to 3,028 s each on 16 vCPUs (AMD EPYC).", "r²SCAN single point with half a core hole, and its absorption at that density, in VASP, 2 runs (179 to 180 atoms): 3,177 to 3,236 s each on 16 vCPUs (AMD EPYC).", "LAK single point with a core hole, and its absorption at that density, in VASP, 2 runs (179 to 180 atoms): 1,976 to 2,763 s each on 16 vCPUs (AMD EPYC).", "LAK ground state, with core levels and field gradients, in VASP, 2 runs (179 to 180 atoms): 814 to 976 s each on 16 vCPUs (Intel Xeon)."]}